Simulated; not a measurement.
{"conductor": "Mo (bcc)", "boundary": "Σ19 (116)[1-10] symmetric tilt boundary", "disorientation_deg": 26.5, "guest": "W", "series": ["The resistance that guests add to the Σ19 (116)[1-10] symmetric tilt boundary of Mo (bcc)", "The resistance that W adds to conductors' grain boundaries"], "method": "Landauer transmission at zero bias between two semi-infinite perfect crystals, from plane-wave PAW DFT in our DFT code, in r²SCAN, PBEsol and LAK (the meta-GGA of Lebeda, Aschebrock and Kümmel), all on one structure. The junction's potential comes from a slab of 97 atoms, with about 15 Å or more of each crystal, k-points that span 38 Å or more, a Gaussian smearing of 0.1 eV and no search for lower electronic states. Each crystal's potential comes from a bulk run of its own. The plane waves fade out smoothly around 450 eV in r²SCAN, 330 eV in PBEsol and 570 eV in LAK. The conductance per area, G, is averaged over the electrons' energies at 300 K, with the atoms at rest, and is summed over 966 inequivalent k-points in r²SCAN, which the program refined. With G₁ and G₂ the perfect crystals' ballistic conductances, the specific resistance is 1/G − (1/G₁ + 1/G₂)/2, a formula that takes the arriving electrons' directions to be randomised. 1 fΩ m² is 10⁻¹⁵ Ω m². Those sizes and methods are of the cell with 3.27 guests per nm². The clean boundary has the same cutoffs, in its own repeat.", "structure_found_by": "The clean boundary is flat, ordered and at 0 K. 2,052 trials on interatomic potentials, ranked by the learned potential PET-MAD, proposed its forms. r²SCAN relaxed the best in a periodic bicrystal, whose boundaries are about 14 Å apart, and this is the lowest that ended soundly, or the simplest that ties with it. It was then set between two perfect crystals at r²SCAN's lattice, which were held at the offset of that bicrystal's grains, and r²SCAN relaxed the 20 Å between them again, in a slab with about 7 Å or more of each. At 1.63 guests per nm², a learned potential proposed the guest's sites, r²SCAN relaxed 14 of them, and the lowest sound one was taken. Each denser cell starts from that site in a smaller repeat, with no new search, so it needn't be the lowest form at its coverage, and whether it would form wasn't calculated. Every cell was relaxed as a bicrystal with guests at one of its two boundaries, whose grains could part and slide, and then between perfect crystals as the clean one was. The guests are an ordered array, and not a random one. The dilute guest had no moment over 0.1 μB, so no cell has spin.", "tests": "On 15 ordered grain boundaries in 11 conductors, 25 Å of each crystal in the slab changed the resistance by at most 0.5%. Relaxing a region about 10 Å thicker around each of those boundaries changed its resistance by at most 2%. As a second code, SIESTA with TBtrans repeated 200 of our smaller ordered boundaries in PBEsol, on the same structures and by the same formula. Of those, 95 had a guest, and 183 were drawn at random. It gave no result on 2 more. Our DFT code's whole resistance differed from SIESTA's by a median 1.3%, and by at most 20%. In seven null tests, in which the guest was the host's own atom in a shaken supercell, the resistance came within 1.5% of the clean boundary's, and our margin for a real change is twice that. Without the refined run, what the guests add in the main method moved by a median 0.2% of the clean boundary's resistance, and by at most 3%, in 51 cells of 19 cases. A null test at copper's coherent twin was then 3.6% off, so without that run the margin is 7% at a boundary that reflects under a tenth.", "lab_check": "We found no usable measurement of what a known amount of an impurity adds to a boundary's resistance. On elemental metals' clean boundaries this method missed its lab check, as in earlier studies, since real polycrystals resisted up to several times as much.", "the_dilute_site": {"about": "In r²SCAN, PBEsol and RPBE, on r²SCAN's structures, scaled to each method's lattice, at a fixed length and at 0 K. A negative energy favours the boundary over the guest's lowest site in the bulk. In 20 tests, twice the area moved such an energy by about 0.04 eV on average (3 to 6% of the mean size), and by 0.2 eV at most. The lab check above isn't of these energies.", "sort": "in place of Mo", "distance_from_the_boundary's_plane_A": 3.76, "segregation_energy_eV": {"r²SCAN": 0.0, "PBEsol": 0.0, "RPBE": 0.0}}, "by_coverage": [{"guests_per_nm2": 1.63, "guests'_spacing_along_their_rows_and_between_those_A": [8.2, 7.5], "doubts": ["Some of these results are doubtful; see the notes after them."], "results": {"r²SCAN": {"specific_resistance_fOhm_m2": 0.868, "conductance_per_fOhm_m2": 0.596, "perfect_crystal's_ballistic_conductance_per_fOhm_m2": 1.23, "percent_of_channels_reflected": 51.7, "program's_estimate_of_the_k_sum's_error_in_the_conductance_percent": 0.7}, "PBEsol": {"specific_resistance_fOhm_m2": 0.836, "conductance_per_fOhm_m2": 0.6165, "perfect_crystal's_ballistic_conductance_per_fOhm_m2": 1.27, "percent_of_channels_reflected": 51.5, "program's_estimate_of_the_k_sum's_error_in_the_conductance_percent": 0.8}, "LAK": {"specific_resistance_fOhm_m2": 0.913, "conductance_per_fOhm_m2": 0.5705, "perfect_crystal's_ballistic_conductance_per_fOhm_m2": 1.19, "percent_of_channels_reflected": 52.1, "program's_estimate_of_the_k_sum's_error_in_the_conductance_percent": 0.7}}, "clean_boundary's_specific_resistance_fOhm_m2": {"r²SCAN": 0.851, "PBEsol": 0.82, "LAK": 0.897}, "added_resistance_fOhm_m2": {"r²SCAN": 0.017, "PBEsol": 0.016, "LAK": 0.016}, "added_as_percent_of_the_clean": {"r²SCAN": 2, "PBEsol": 2, "LAK": 2}, "agreement": "The change is within our margin of 3% in every method.", "in_r²SCAN": {"guest's_neighbours_within_1.25_times_its_shortest_bonds_A": {"Mo": [2.68, 2.7, 2.7, 2.71, 2.71, 2.71, 2.81, 2.82, 2.96, 3.1, 3.15, 3.15, 3.16, 3.16]}, "widening_over_the_clean_boundary_A": 0.0, "grains'_slide_from_the_start_A": 0.0, "largest_change_in_a_distance_under_3.5_A_from_the_start_A": 0.01, "guest's_Bader_charge_e": -0.13}, "notes_on_the_results": {"doubts": ["In r²SCAN and PBEsol and LAK this cell or the clean one lacks the second, refined self-consistent run, so their difference is less sure."]}}, {"guests_per_nm2": 3.27, "guests'_spacing_along_their_rows_and_between_those_A": [4.5, 6.9], "doubts": ["Some of these results are doubtful; see the notes after them."], "results": {"r²SCAN": {"specific_resistance_fOhm_m2": 0.861, "conductance_per_fOhm_m2": 0.5993, "perfect_crystal's_ballistic_conductance_per_fOhm_m2": 1.24, "percent_of_channels_reflected": 51.6, "program's_estimate_of_the_k_sum's_error_in_the_conductance_percent": 0.7}, "PBEsol": {"specific_resistance_fOhm_m2": 0.829, "conductance_per_fOhm_m2": 0.6197, "perfect_crystal's_ballistic_conductance_per_fOhm_m2": 1.27, "percent_of_channels_reflected": 51.4, "program's_estimate_of_the_k_sum's_error_in_the_conductance_percent": 0.8}, "LAK": {"specific_resistance_fOhm_m2": 0.91, "conductance_per_fOhm_m2": 0.5723, "perfect_crystal's_ballistic_conductance_per_fOhm_m2": 1.19, "percent_of_channels_reflected": 52.1, "program's_estimate_of_the_k_sum's_error_in_the_conductance_percent": 0.7}}, "clean_boundary's_specific_resistance_fOhm_m2": {"r²SCAN": 0.851, "PBEsol": 0.82, "LAK": 0.897}, "added_resistance_fOhm_m2": {"r²SCAN": 0.01, "PBEsol": 0.009, "LAK": 0.013}, "added_as_percent_of_the_clean": {"r²SCAN": 1, "PBEsol": 1, "LAK": 2}, "agreement": "The change is within our margin of 3% in every method.", "in_r²SCAN": {"guest's_neighbours_within_1.25_times_its_shortest_bonds_A": {"Mo": [2.68, 2.7, 2.7, 2.71, 2.71, 2.71, 2.81, 2.82, 2.96, 3.1, 3.15, 3.15, 3.16, 3.16]}, "widening_over_the_clean_boundary_A": 0.0, "grains'_slide_from_the_start_A": 0.01, "largest_change_in_a_distance_under_3.5_A_from_the_start_A": 0.06, "guest's_Bader_charge_e": -0.13}, "notes_on_the_results": {"doubts": ["In r²SCAN and PBEsol and LAK this cell or the clean one lacks the second, refined self-consistent run, so their difference is less sure."]}}], "the_boundary": {"about": "In r²SCAN, for the clean boundary in the periodic bicrystal. A bond joins atoms within 3.8 Å. An atom is disturbed if its neighbours lie, as a root mean square, over a tenth of the shortest bond from their places in either grain.", "lattice_constants_A": [3.151, 3.151, 3.151], "energy_J_m2": 2.155, "excess_volume_A3_per_A2": 0.3, "repeat's_area_A2": 30.6, "the_boundary's_plane_is": "no mirror or glide plane", "disturbed_atoms_per_nm2": 32.7, "net_bonds_missing_per_nm2": 13.1, "shortest_distances_A": {"bicrystal": {"Mo–Mo": 2.55}, "bulk": {"Mo–Mo": 2.73}}}, "structure_at_3.27_guests_per_nm2": {"guest's_place_among_the_atoms_between_counted_from_0": 12, "repeat_in_the_plane_A": [[4.4559, 0.0, 0.0], [0.0, 6.867, 0.0]], "lower_crystal": {"fills_the_heights_below_A": 4.003, "vectors_A": [[-4.4559, 0.0, 0.0], [0.0, -6.867, 0.0], [2.2279, 2.1685, 0.5111]], "atoms_A": [["Mo", 3.342, 3.55, 6.815]]}, "atoms_between_A": [["Mo", 1.114, 6.444, 4.259], ["Mo", 3.342, 1.747, 4.77], ["Mo", 1.114, 3.916, 5.281], ["Mo", 3.342, 6.087, 5.796], ["Mo", 1.114, 1.385, 6.301], ["Mo", 3.342, 3.547, 6.822], ["Mo", 1.114, 5.725, 7.316], ["Mo", 3.342, 1.016, 7.856], ["Mo", 1.114, 3.188, 8.352], ["Mo", 3.342, 5.362, 8.848], ["Mo", 1.114, 0.666, 9.382], ["Mo", 3.342, 2.827, 9.906], ["W", 1.114, 5.027, 10.34], ["Mo", 3.342, 0.3, 10.956], ["Mo", 1.114, 2.438, 11.428], ["Mo", 3.342, 4.675, 11.842], ["Mo", 1.114, 6.833, 12.501], ["Mo", 3.342, 2.015, 13.041], ["Mo", 1.114, 4.317, 13.217], ["Mo", 3.342, 4.042, 14.603], ["Mo", 1.114, 1.87, 14.613], ["Mo", 3.342, 6.607, 15.13], ["Mo", 1.114, 4.402, 15.977], ["Mo", 3.342, 2.15, 16.31], ["Mo", 1.114, 0.046, 16.739], ["Mo", 3.342, 4.767, 17.43], ["Mo", 1.114, 2.552, 17.842], ["Mo", 3.342, 0.402, 18.332], ["Mo", 1.114, 5.111, 18.909], ["Mo", 3.342, 2.926, 19.389], ["Mo", 1.114, 0.757, 19.868], ["Mo", 3.342, 5.468, 20.426], ["Mo", 1.114, 3.289, 20.912], ["Mo", 3.342, 1.125, 21.429], ["Mo", 1.114, 5.827, 21.949], ["Mo", 3.342, 3.657, 22.455], ["Mo", 1.114, 1.488, 22.961], ["Mo", 3.342, 6.192, 23.481], ["Mo", 1.114, 4.018, 23.986]], "upper_crystal": {"fills_the_heights_above_A": 24.245, "vectors_A": [[4.4559, 0.0, 0.0], [0.0, 6.867, 0.0], [-2.2279, -2.1685, 0.5111]], "atoms_A": [["Mo", 1.114, 3.297, 20.922]]}}, "notes_on_the_results": {"doubts": ["In r²SCAN the guest hardly binds to this boundary, if at all, so it wouldn't gather there. Its site lies 3.8 Å from the plane, inside a grain."]}, "run_times": ["r²SCAN relaxation between two leads, in our DFT code (67 atoms): 13 s on one H200.", "r²SCAN relaxation of a bicrystal and its third vector, in our DFT code, 2 runs (108 atoms): 139 to 276 s each on 32 vCPUs (AMD EPYC 9755, Intel Xeon).", "r²SCAN relaxation between two leads, in our DFT code, 2 runs (67 to 134 atoms): 80 to 181 s each on 32 vCPUs (AMD EPYC).", "r²SCAN transmission in our DFT code, 3 runs (97 to 194 atoms): 1,720 to 5,957 s each on 32 vCPUs (AMD EPYC 9755, Intel Xeon).", "PBEsol transmission in our DFT code, 3 runs (97 to 194 atoms): 1,096 to 4,137 s each on 32 vCPUs (AMD EPYC 9755, Intel Xeon).", "LAK transmission in our DFT code, 3 runs (97 to 194 atoms): 2,414 to 7,458 s each on 32 vCPUs (AMD EPYC 9755, Intel Xeon).", "r²SCAN relaxation of a bicrystal and its third vector, in our DFT code, 2 runs (54 atoms): 66 to 158 s each on 16 vCPUs (AMD EPYC, AMD EPYC 9755)."]}